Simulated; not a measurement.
{"formula": "BaAu3P", "space_group": "Cmcm", "property": "optical response and colour of a metal", "method": {"name": "r²SCAN", "program": "dft", "known_error": "In our tests on 21 metals, its reflectance near 633 nm missed the measured one by 4 percentage points in the median, but by 19 to 28 in copper, TiN and AuAl₂, and in an earlier test by 38 in VN."}, "notes": ["The spectrum is that of independent particles, without local fields or spin–orbit coupling. The free electrons' damping isn't calculated, but taken as 0.1 eV. The transitions between bands are smeared by 0.1 eV, and their lifetimes, which would smooth peaks and dips, are left out.", "A reflectance is a flat surface's at normal incidence, and the colour is that of its mirror reflection in daylight. They and ε are means over polarisations. The film is free-standing and has that mean ε, and the sunlight is AM1.5G. The sphere is far smaller than the wavelength, and a value for a range is a mean over photon energy.", "r²SCAN puts the filled d bands of Au too high, so any transitions from them begin too low, in a true metal by some tenths of an eV.", "The lowest plasmon is taken as the first energy at which ε₁ rises through zero with an ε₂ under 2, or under 5 if that zero is sharp. The strongest peak of energy loss can lie far higher. Over 8 eV ε₁ often grazes zero, so the plasmon can be many eV wide, and another zero could have counted. Its energy hasn't been tested against measurement."], "values": {"unscreened_plasma_energy_of_free_electrons_eV": 3.26, "least_unscreened_plasma_energy_over_polarisations_eV": 3.11, "polarisation_of_plasmon_and_onset": "along b", "lowest_plasmon_eV": 12.27, "interband_onset_eV": null, "reflectance_percent": {"450 nm": 42, "550 nm": 48, "633 nm": 50, "650 nm": 49}, "permittivity_at_633_nm": {"ε1": -0.31, "ε2": 16}, "interband_ε2": {"0.5 eV": 40, "0.75 eV": 36, "1 eV": 32, "1.25 eV": 22, "1.5 eV": 17, "2 eV": 16, "3 eV": 8.4, "5 eV": 6.3}, "plasmonic_quality_−ε1/ε2_at_633_nm": 0.02, "colour_CIELAB": {"L*": 75, "a*": 0, "b*": 7, "C*": 7}, "sunlight_absorbed_by_an_opaque_piece_percent": 47, "daylight_through_a_10_nm_film_percent": 35, "width_of_hyperbolic_range_eV": 0.0, "absorption_of_a_small_sphere_in_water_um2_per_um3": {"400 to 700 nm": 23, "700 to 1350 nm": 7.2}, "mean_interband_ε2_from_800_to_2500_nm": 29}, "structure": {"cell": {"a": 6.605, "b": 10.169, "c": 6.708}, "sites": [["Ba", "4c", 0, 0.236, 0.25], ["Au", "4c", 0, 0.8712, 0.25], ["Au", "8e", 0.2819, 0, 0], ["P", "4c", 0, 0.6329, 0.25]], "relaxed_in": "r²SCAN", "starting_structure": "a calculated one from the Alexandria database"}, "ground_state": {"method": "r²SCAN", "program": "dft", "energy_above_hull_meV_per_atom": 85, "magnetic_order": "none"}, "notes_on_the_results": {"notes": ["The free electrons' plasma energy is 3.26 eV (3.1 along a, 3.5 along b and 3.2 along c). The plasmon is given for light polarised along b, where the crystal conducts best. That polarisation's ε₁ first rises through zero at 3.03 eV, but with an ε₂ of 5.4 that is too damped to count as a plasmon. The lowest zero that is sharp, or has little loss, is the plasmon at 12.27 eV.", "For light polarised along b, the ε₂ of the transitions between bands is already over 1 at 0.3 eV, the lowest energy that is looked at, so no onset is given. A clear window, in which it stays under 1 just above the plasmon, is looked for only where the plasmon lies under 5 eV.", "At 633 nm, by axis, ε is 0.54 + 15i along a, −1.7 + 15i along b and 0.23 + 17i along c. Depending on the polarisation, it reflects 48% along a, 52% along b and 51% along c, a contrast of 3 points by the unrounded values.", "The absorption of a small sphere of it in water has no strong, clear peak between 0.5 and 5 eV, but rises to 58 μm² per μm³ by 5 eV. The sphere's plasmon needs ε₁ near −3.5 and a small ε₂.", "From 2.25 eV to 3.52 eV, ε₁ is negative for one polarisation and positive for another, and that is the widest of several such stretches. But to count as hyperbolic it has to be larger in size than ε₂ in both, and no such range is 0.05 eV wide. Within that stretch it comes nearest at 2.78 eV, where ε is −0.90 + 9.9i along a, −1.9 + 6.3i along b and 3.0 + 9.9i along c."]}, "run_times": {"this_property": ["r²SCAN single point with independent-particle optics (10 atoms, 300 k-points, 150-point k-mesh for the optics, 148 bands, k·p interpolation between the k-points): 1.7 min on 4 vCPUs (AMD EPYC)."]}}